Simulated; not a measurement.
{"material": "amorphous Zr₅₆Ti₁₉Ta₁₅Al₁₀ oxide", "family": "amorphous high-κ oxides", "design": {"base": "Zr", "second": "Ti", "second_percent": 19, "third": "Ta", "third_percent": 15, "fourth": "Al", "fourth_percent": 10, "nitrogen": 0}, "nominal_atomic_percent": {"Al": 3.31, "O": 66.94, "Ta": 4.96, "Ti": 6.28, "Zr": 18.51}, "method": "One cell of this glass, which learned potentials quenched from the melt and DFT then relaxed. One cell's values scatter about the glass's. Springs kept the hot anions from pairing. So fast a quench leaves more disorder than a real glass has, and the composition may really crystallise or unmix. VASP then calculated the cells in r²SCAN+rVV10 at one k-point, without spin. A cell counts as relaxed if no force is over 0.15 eV/Å. A learned potential proposes how the ions follow a strain or a field, and directions in which it slides are pinned. That can leave one cell's modulus a fifth too high. The moduli are Voigt's averages, an upper bound. Neighbours are counted within 1.32 times the cation's usual distance to its three nearest anions, and their means are over the cations. The mean bond length averages each kind of bond's median. The formation energy is from the elements' crystals and molecules, whose runs had their own cutoff and k-meshes, with no correction. The electrons' responses are plain r²SCAN's. The spectrum is of independent electrons on a finer mesh, with the empty bands raised by HSE06's shift. Tauc's line is fitted where α is 30,000 to 200,000 per cm, and no gap is given where it ends well below the cells' lowest transitions. The index is at 633 nm, from ε∞ in a finite field, with that spectrum's dispersion.", "check_against_measurements": {"summary": "Against measurements on dense films and bulk glasses of oxides and oxynitrides, this method's mean error, and its root-mean-square error in a change, were: density 1% low and 5% (45 cases); Young's modulus 18% low and 21% (29 cases); index 1% high and 3% (34 cases); dielectric constant κ 3% low and 37% (76 cases); Tauc gap 13% low and 23% (31 cases, and 1 with no value). Over amorphous materials of all sorts, they were 1% high and 2% for 50 bond lengths, and 1% high and 13% for 53 coordination numbers. No formation energy or thermal conductivity was compared.", "properties": {"density": {"bar": "met", "least_change_taken_as_resolved": "12%"}, "Young's modulus": {"bar": "missed, with an error in a change of 21% (23% among films), against a bar of 11% and 64% for predicting no change", "least_change_taken_as_resolved": "26%"}, "refractive index": {"bar": "missed, with an error in a change of 4.1% among films, against a bar of 3.5% and 19% for predicting no change", "least_change_taken_as_resolved": "7%"}, "dielectric constant κ": {"bar": "missed, with an error in a change of 37% (45% among films), against a bar of 15% and 90% for predicting no change", "least_change_taken_as_resolved": "57%"}, "Tauc gap": {"bar": "missed, with an error in a change of 23%, against a bar of 9% and 39% for predicting no change", "least_change_taken_as_resolved": "26%"}, "mean bond length": {"bar": "missed, with an error in a change of 2.7% among films, against a bar of 2% and 22% for predicting no change", "least_change_taken_as_resolved": "4%"}, "mean coordination number": {"bar": "missed, with an error in a change of 13% (15% among films), against a bar of 10% and 69% for predicting no change", "least_change_taken_as_resolved": "17%"}}}, "known_limit": "In the comparison with measurements, five of nine films with much La or Zr had a calculated κ of 1.6 to 1.8 times the measured one, though two of LaLuO₃ had a third too little. So a rise in κ that comes from adding either may not be real.", "atoms_in_the_cell": {"Al": 3, "O": 65, "Ta": 5, "Ti": 6, "Zr": 18}, "density_g_per_cm3": 5.331, "youngs_modulus_gpa": 109.046, "mean_coordination": 5.906, "mean_bond_length_angstrom": 2.047, "formation_energy_ev_per_atom": -3.431, "static_dielectric_constant": 21.772, "refractive_index": 2.144, "tauc_gap_ev": 4.447, "bulk_modulus_gpa": 104.261, "shear_modulus_gpa": 41.128, "electronic_dielectric_constant": 4.42, "hse06_gap_between_levels_at_gamma_ev": 4.361, "failures": [], "structure_from_the_learned_potential": {"cubic_cell_side_angstrom": 10.734, "positions_angstrom": {"Al": [[8.004, 10.707, 8.495], [1.422, 0.178, 5.174], [7.227, 6.0, 5.202]], "O": [[2.13, 1.547, 5.899], [8.728, 7.159, 9.641], [3.673, 7.006, 8.948], [6.202, 2.429, 0.151], [9.488, 8.769, 7.274], [10.215, 2.432, 10.128], [6.602, 1.088, 8.819], [10.274, 9.21, 1.896], [3.467, 6.167, 0.839], [4.059, 0.427, 0.377], [2.257, 4.003, 7.375], [1.849, 4.216, 1.593], [4.611, 4.254, 9.63], [2.383, 10.118, 3.95], [1.236, 7.629, 3.935], [6.585, 2.524, 4.048], [1.089, 0.892, 8.572], [5.754, 8.169, 0.815], [7.864, 7.071, 6.435], [0.808, 7.487, 8.221], [10.519, 0.417, 4.644], [8.449, 6.662, 1.351], [9.341, 8.573, 4.486], [9.449, 3.087, 4.116], [6.575, 9.07, 4.731], [6.591, 0.993, 2.018], [7.802, 10.033, 10.161], [1.756, 4.968, 9.571], [3.16, 6.564, 6.07], [3.965, 3.411, 5.138], [9.941, 4.043, 1.307], [6.132, 6.596, 4.003], [4.087, 3.188, 1.268], [6.084, 4.863, 5.802], [5.1, 9.608, 9.359], [10.314, 9.291, 10.006], [7.428, 4.616, 9.54], [4.213, 9.202, 6.314], [1.425, 9.516, 6.302], [9.723, 1.096, 2.09], [8.639, 5.717, 4.266], [2.106, 2.554, 10.281], [7.763, 9.371, 2.33], [1.895, 1.937, 2.764], [7.485, 4.046, 2.009], [2.566, 4.963, 3.788], [1.409, 0.333, 0.847], [5.398, 1.033, 5.85], [7.066, 9.799, 7.273], [10.043, 5.019, 8.882], [10.478, 2.997, 6.902], [7.591, 2.712, 6.726], [9.397, 0.515, 7.578], [5.017, 3.09, 7.389], [4.979, 4.351, 3.063], [10.683, 6.187, 6.104], [3.8, 7.314, 3.515], [3.67, 1.094, 8.247], [10.733, 5.663, 3.052], [0.847, 7.217, 0.788], [8.083, 0.334, 4.585], [2.817, 8.865, 1.345], [4.834, 9.856, 2.967], [4.388, 1.661, 3.128], [2.173, 9.486, 9.608]], "Ta": [[3.169, 4.445, 0.026], [1.015, 9.083, 0.542], [9.34, 10.435, 3.203], [5.964, 2.929, 2.119], [10.296, 6.875, 4.456]], "Ti": [[9.136, 4.364, 2.979], [6.047, 2.948, 5.793], [2.538, 0.781, 9.68], [3.136, 3.322, 3.001], [3.248, 2.671, 6.687], [7.956, 8.885, 5.917]], "Zr": [[0.45, 2.38, 1.132], [5.942, 8.197, 2.811], [6.058, 0.411, 4.021], [0.393, 9.736, 8.061], [1.973, 6.346, 2.342], [8.867, 5.263, 10.65], [5.066, 10.468, 7.495], [2.909, 8.406, 5.069], [2.288, 6.152, 7.908], [6.23, 3.201, 8.993], [3.116, 0.263, 2.242], [9.301, 1.9, 5.899], [9.624, 6.797, 7.867], [4.045, 8.245, 10.441], [0.531, 3.282, 8.695], [8.672, 8.478, 0.554], [6.086, 0.352, 0.06], [4.383, 5.517, 4.625]]}}, "structure_relaxed_by_dft": {"cubic_cell_side_angstrom": 10.72, "positions_angstrom": {"Al": [[7.996, 10.692, 8.475], [1.409, 0.175, 5.162], [7.224, 5.991, 5.212]], "O": [[2.136, 1.523, 5.901], [8.704, 7.15, 9.636], [3.644, 7.013, 8.911], [6.191, 2.41, 0.154], [9.464, 8.772, 7.261], [10.198, 2.428, 10.12], [6.593, 1.076, 8.805], [10.273, 9.215, 1.906], [3.461, 6.161, 0.822], [4.06, 0.396, 0.377], [2.255, 3.991, 7.36], [1.841, 4.219, 1.584], [4.605, 4.248, 9.606], [2.344, 10.101, 3.924], [1.244, 7.61, 3.913], [6.585, 2.519, 4.04], [1.096, 0.899, 8.565], [5.752, 8.206, 0.814], [7.866, 7.07, 6.428], [0.787, 7.493, 8.23], [10.498, 0.425, 4.637], [8.453, 6.645, 1.376], [9.341, 8.57, 4.474], [9.447, 3.074, 4.107], [6.572, 9.043, 4.711], [6.582, 0.979, 2.017], [7.791, 10.008, 10.13], [1.745, 4.972, 9.544], [3.155, 6.567, 6.047], [3.955, 3.406, 5.126], [9.928, 4.039, 1.316], [6.138, 6.57, 4.004], [4.077, 3.178, 1.263], [6.076, 4.859, 5.809], [5.099, 9.588, 9.33], [10.292, 9.282, 9.991], [7.43, 4.593, 9.538], [4.206, 9.213, 6.282], [1.417, 9.501, 6.286], [9.712, 1.106, 2.089], [8.643, 5.694, 4.294], [2.111, 2.56, 10.268], [7.755, 9.365, 2.325], [1.898, 1.94, 2.774], [7.471, 4.044, 2.012], [2.563, 4.962, 3.782], [1.411, 0.336, 0.843], [5.385, 1.041, 5.838], [7.054, 9.802, 7.247], [10.026, 5.015, 8.861], [10.47, 3.002, 6.888], [7.585, 2.702, 6.715], [9.398, 0.517, 7.576], [5.013, 3.084, 7.371], [4.967, 4.344, 3.06], [10.714, 6.194, 6.117], [3.821, 7.306, 3.499], [3.68, 1.109, 8.256], [0.006, 5.642, 3.058], [0.809, 7.201, 0.781], [8.067, 0.322, 4.608], [2.804, 8.836, 1.346], [4.802, 9.839, 2.995], [4.39, 1.664, 3.128], [2.175, 9.475, 9.599]], "Ta": [[3.156, 4.431, 0.012], [1.01, 9.073, 0.541], [9.311, 10.415, 3.196], [5.952, 2.916, 2.105], [10.293, 6.86, 4.46]], "Ti": [[9.121, 4.358, 2.983], [6.042, 2.946, 5.783], [2.537, 0.786, 9.675], [3.137, 3.327, 3.005], [3.248, 2.663, 6.677], [7.957, 8.893, 5.9]], "Zr": [[0.44, 2.367, 1.147], [5.904, 8.17, 2.822], [6.046, 0.412, 4.018], [0.392, 9.725, 8.049], [1.961, 6.332, 2.322], [8.867, 5.254, 10.648], [5.06, 10.466, 7.485], [2.914, 8.403, 5.04], [2.257, 6.15, 7.874], [6.222, 3.189, 8.984], [3.114, 0.26, 2.243], [9.297, 1.893, 5.889], [9.595, 6.793, 7.86], [4.038, 8.237, 10.414], [0.53, 3.277, 8.686], [8.658, 8.459, 0.553], [6.091, 0.327, 0.069], [4.383, 5.511, 4.627]]}}, "run_times": ["melt and quench on the learned potential PET-MAD-S 1.6 (with VASP's single points, to correct its pressure), 6 runs (97 to 100 atoms): 5,892 to 11,928 s each on 4 vCPUs (AMD EPYC).", "r²SCAN+rVV10 relaxation in VASP, 6 runs (97 to 100 atoms): 282 to 2,543 s each on 16 vCPUs (AMD EPYC, Intel Xeon).", "r²SCAN response to a field in VASP, 4 runs (97 to 99 atoms): 919 to 2,209 s each on 16 vCPUs (AMD EPYC, Intel Xeon).", "r²SCAN+rVV10 force constants in VASP, 4 runs (97 to 99 atoms): 723 to 1,482 s each on 16 vCPUs (AMD EPYC).", "r²SCAN+rVV10 elastic constants in VASP, 6 runs (97 to 100 atoms): 777 to 1,385 s each on 16 vCPUs (AMD EPYC, Intel Xeon).", "HSE06 levels in VASP, 4 runs (97 to 99 atoms): 251 to 299 s each on 16 vCPUs (AMD EPYC).", "r²SCAN optical spectrum in VASP, 4 runs (97 to 99 atoms): 650 to 1,247 s each on 16 vCPUs (AMD EPYC)."]}